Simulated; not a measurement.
{"formula": "CsHg5Cl11", "space_group": "C2/m", "property": "Bader charges", "method": {"name": "r²SCAN+rVV10, with Bader's analysis of the density", "program": "our DFT code", "known_error": "In our tests on over 100 crystals, our DFT code's and VASP's mean charges of an element differed by 0.01 e in the median, and by about 0.3 e at most, in perchlorates, where our DFT code's match a calculation with all the electrons."}, "notes": ["Sites are numbered by element in the order of the structure's list, and are given only where an element's atoms differ by 0.05 e or more.", "A Bader charge is not an oxidation state: in a salt it's usually smaller, and in an alloy it also counts how the atoms share the space.", "Our own script averages the atoms' charges, and gives any maximum of the density on a bond between two like atoms of a non-metal or metalloid to those atoms.", "The values leave out spin–orbit coupling.", "The remaining notes are on the crystal's structure and ground state.", "The gap of a halide in r²SCAN+rVV10 is typically 25 to 35% too narrow, by our tests."], "structure": {"cell": {"a": 11.666, "b": 13.979, "c": 6.624, "beta": 119.34}, "sites": [["Cs", "2a", 0, 0, 0], ["Hg", "2b", 0, 0.5, 0], ["Hg", "8j", 0.186, 0.1706, 0.6863], ["Cl", "2c", 0, 0, 0.5], ["Cl", "4i", 0.3476, 0, 0.6072], ["Cl", "8j", 0.0768, 0.2247, 0.3022], ["Cl", "8j", 0.204, 0.3757, 0.9256]], "relaxed_in": "r²SCAN+rVV10", "starting_structure": "a measured one from the Crystallography Open Database"}, "values": {"mean_charges_e": {"Cs": 0.87, "Hg": 0.9, "Cl": -0.49}, "charges_of_unlike_sites_e": {"Cl1": -0.69, "Cl2": -0.45, "Cl3": -0.48, "Cl4": -0.46}, "mean_basin_volumes_Å3": {"Cs": 35.1, "Hg": 22.1, "Cl": 29.3}}, "ground_state": {"method": "r²SCAN+rVV10", "program": "our DFT code", "energy_above_hull_meV_per_atom": 0, "magnetic_order": "none"}, "run_times": {"this_property": ["Our DFT code, r²SCAN+rVV10 single point with Bader charges (17 atoms, 90 k-points): 16 s on 16 vCPUs (AMD EPYC)."]}}